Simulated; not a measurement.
{"formula": "KNaPbF6", "space_group": "P-31c", "property": "relaxed structure and formation energy", "method": {"name": "r²SCAN", "program": "dft", "known_error": "On oxides and halides in our tests, it missed measured formation enthalpies by 0.07 eV per atom and volumes by 1% on average. Its competing phases and elements may have used any of our builds. Put on one zero, their energies agreed within 0.13 meV per atom in nine of ten, but about one magnetic run in fifty ended in another state."}, "notes": ["A learned potential took the relaxation's first steps, and DFT finished it. No distortion of lower symmetry was looked for, except any that an order of spins or orbitals brings, so the crystal may be unstable against one.", "The values with spin–orbit coupling rest on a further run, with no atom moved. All the others leave it out. In our tests on four compounds of Pb, formation energies lay 0.12 eV per atom below measured enthalpies on average without the coupling, and 0.03 below with it.", "The hull is built from a list of measured and predicted phases of these elements, in the same method. Most of those were relaxed by a learned potential and then loosely by DFT, which in a few left the potential's cell as it was.", "Without spin–orbit coupling, which lowers free atoms of Tl, Pb, Bi and Po, the cohesive energy is too high.", "The formation energy is relative to bcc K, bcc Na, fcc Pb and F₂ molecules.", "The gap of a halide in r²SCAN is typically 25 to 35% too narrow, by our tests."], "values": {"formation_energy_eV_per_atom": -2.588, "energy_above_hull_meV_per_atom": 18, "cohesive_energy_eV_per_atom": 3.7, "band_gap_eV": 4.56, "gap_is_direct": false, "least_direct_gap_eV": 4.57, "density_g_per_cm3": 3.93, "volume_Å3_per_atom": 18.0, "magnetic_order": "none", "formation_energy_with_spin_orbit_eV_per_atom": -2.556, "band_gap_with_spin_orbit_eV": 4.57, "least_direct_gap_with_spin_orbit_eV": 4.57, "dimensions_of_bonding": 3, "is_polar": false, "nearest_neighbours_Å": {"Pb–F": 2.08, "Na–F": 2.3, "K–F": 2.67}, "neighbours": {"K": "6 F at 2.67 Å [KF₆ octahedron]", "Na": "6 F at 2.30 Å [NaF₆ octahedron, angles 74 to 97°]", "Pb": "6 F at 2.08 Å [PbF₆ octahedron, angles 84 to 93°]", "F": "1 Pb at 2.08 Å, 1 Na at 2.30 Å and 1 K at 2.67 Å"}, "shortest_distances_of_other_pairs_Å": {"Na–Pb": 3.39}, "lowest_mixture_of_other_formulas": [{"formula": "K2PbF6", "space_group": "P-3m1", "share_of_atoms": 0.5, "formation_energy_eV_per_atom": -2.621, "structure_is_by_analogy": true}, {"formula": "Na2PbF6", "space_group": "P4_2/mnm", "share_of_atoms": 0.5, "formation_energy_eV_per_atom": -2.577, "structure_is_by_analogy": true}], "energy_above_that_mixture_meV_per_atom": 11}, "structure": {"cell": {"a": 5.865, "c": 10.874}, "sites": [["K", "2b", 0, 0, 0], ["Na", "2c", "1/3", "2/3", 0.25], ["Pb", "2d", "2/3", "1/3", 0.25], ["F", "12i", 0.0282, 0.3814, 0.6447]], "relaxed_in": "r²SCAN", "before_relaxation": {"source": "a calculated one from the Alexandria database", "space_group": "P-31c", "cell": {"a": 6.006, "c": 10.811}, "sites": [["K", "2b", 0, 0, 0], ["Na", "2c", "1/3", "2/3", 0.25], ["Pb", "2d", "2/3", "1/3", 0.25], ["F", "12i", 0.0298, 0.383, 0.6431]]}}, "notes_on_the_results": {"notes": ["Through its 6 F, Na shares edges with 3 Pb. Through its 6 F, Pb shares edges with 3 Na. That count leaves out K.", "The crystal lies 18 meV per atom above another structure of this formula, one built by analogy with a form of KNaSnF₆, in space group Pna2_1. That structure has a formation energy of −2.605 eV per atom and 16.6 Å³ per atom, and is listed with 36 atoms in its primitive cell. On its own mesh of k-points, that structure's gap is 4.4 eV in r²SCAN.", "The relaxed crystal is itself among the listed phases, one from Alexandria.", "No moments survive from a start with parallel spins.", "The band gap is indirect, from M to Γ. The least direct gap lies at Γ."]}, "run_times": {"relaxation_and_ground_state": ["The learned potential PET-MAD, first guess at the structure, which DFT may not use (18 atoms): 12 s on 4 vCPUs (AMD EPYC).", "r²SCAN single point, 3 runs (18 atoms): from 9 s (32 k-points) to 31 s (150 k-points) on 4 vCPUs (Intel Xeon), summing to 54 s.", "r²SCAN relaxation (18 atoms, 48 k-points, 6 steps): 6 s on 16 vCPUs (AMD EPYC).", "r²SCAN single point with band energies, 2 runs (18 atoms, 48 k-points): 6 s (bands at 33 k-points) and 7 s (bands at 39 k-points) on 16 vCPUs.", "r²SCAN+SOC single point with band energies (18 atoms, 32 k-points, bands at 9 k-points): 9 s on 16 vCPUs (AMD EPYC).", "Together these used 12 vCPU-minutes."]}}